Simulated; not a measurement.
{"formula": "Mg2ZnMnO4", "space_group": "I-42m", "property": "Bader charges", "method": {"name": "r²SCAN+U (U = 1.7 eV on Mn), with Bader's analysis of the density", "program": "our DFT code", "known_error": "In our tests on over 100 crystals, our DFT code's and VASP's mean charges of an element differed by 0.01 e in the median, and by about 0.3 e at most, in perchlorates, where our DFT code's match a calculation with all the electrons."}, "notes": ["A Bader charge is not an oxidation state: in a salt it's usually smaller, and in an alloy it also counts how the atoms share the space.", "Our own script averages the atoms' charges, and gives any maximum of the density on a bond between two like atoms of a non-metal or metalloid to those atoms.", "The remaining notes are on the crystal's structure and ground state.", "In our tests on oxides of divalent Mn or Ni, the gap in r²SCAN with a U was mostly too narrow, by up to 1.8 eV.", "r²SCAN+U can choose the wrong magnetic order, or give one to a crystal that really has none."], "structure": {"cell": {"a": 4.617, "c": 9.164}, "sites": [["Mg", "4d", 0, 0.5, 0.25], ["Zn", "2a", 0, 0, 0], ["Mn", "2b", 0, 0, 0.5], ["O", "8i", 0.2429, 0.2429, 0.1294]], "relaxed_in": "r²SCAN+U (U = 1.7 eV on Mn)", "starting_structure": "a calculated one from the Alexandria database"}, "values": {"mean_charges_e": {"Mg": 1.73, "Zn": 1.24, "Mn": 1.42, "O": -1.53}, "mean_basin_volumes_Å3": {"Mg": 5.1, "Zn": 10.9, "Mn": 12.1, "O": 16.1}}, "ground_state": {"method": "r²SCAN+U", "program": "our DFT code", "energy_above_hull_meV_per_atom": 82, "magnetic_order": "antiferromagnetic"}, "run_times": {"this_property": ["Our DFT code, r²SCAN+U single point with Bader charges (16 atoms, 216 k-points, spin-polarised): 38 s on 16 vCPUs (AMD EPYC)."]}}